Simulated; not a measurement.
{"material": "amorphous Si₇₉H₂₁ at 2.302 g/cm³", "nominal_atomic_percent": {"H": 21.0, "Si": 79.0}, "how_its_cells_were_made": "Learned potentials (NEPs) cooled 6 melts of about 114 atoms (starting temperature 1800 to 2100 K) at 4.3 to 280 K/ps, at the stated density. Of several coolings of each, the amorphous one of lowest energy was annealed by the learned potential PET-MAD. The amorphous ones were 5 from NEP89 and 1 from the NEP fitted to PBEsol. VASP, in r²SCAN+rVV10 without spin, then relaxed each glass's atoms at 0 K. Springs hindered gas molecules from forming while it was hot. The density is an input. So fast a quench leaves far more dangling bonds than a real film has, and the composition may really crystallise or unmix.", "cell": "Number 1 of 6. One cell's values scatter about the glass's.", "atoms_in_the_cell": {"H": 24, "Si": 91}, "structure": {"method": "A learned potential's quench, last relaxed in r²SCAN+rVV10 by our DFT code.", "cubic_cell_side_angstrom": 12.3, "positions_angstrom": {"H": [[1.73, 7.27, 10.2], [10.03, 4.34, 6.71], [1.73, 3.68, 10.11], [1.03, 9.29, 2.57], [9.78, 2.11, 6.78], [11.51, 1.02, 8.76], [11.3, 11.33, 6.96], [12.27, 9.41, 7.95], [10.21, 4.13, 8.47], [1.73, 6.24, 7.89], [2.07, 10.42, 7.51], [11.59, 2.86, 7.29], [1.11, 11.89, 11.43], [2.32, 1.65, 11.83], [1.18, 9.82, 10.02], [0.83, 0.23, 7.28], [11.76, 3.75, 9.89], [3.49, 0.83, 10.64], [1.83, 11.89, 9.36], [11.64, 11.25, 9.38], [1.22, 1.46, 9.48], [3.37, 6.06, 9.14], [1.99, 8.21, 8.53], [3.88, 4.38, 10.7]], "Si": [[2.22, 5.82, 2.59], [11.04, 7.59, 2.1], [7.78, 11.64, 1.98], [10.01, 11.53, 6.23], [7.65, 5.49, 5.25], [2.88, 7.92, 5.64], [4.22, 5.21, 8.25], [2.56, 3.84, 1.31], [1.78, 9.16, 0.35], [1.16, 6.21, 11.1], [6.51, 5.52, 8.46], [3.67, 11.17, 4.07], [11.55, 2.4, 4.15], [5.06, 11.05, 0.55], [11.68, 5.25, 9.95], [0.6, 3.52, 7.15], [6.24, 7.3, 11.46], [0.37, 5.68, 7.83], [7.88, 8.25, 0.38], [3.08, 7.91, 1.8], [9.96, 1.41, 5.48], [12.27, 7.72, 0.09], [11.39, 2.24, 0.23], [3.51, 10.07, 11.39], [0.12, 6.19, 3.35], [9.75, 8.25, 7.49], [4.72, 11.57, 8.19], [4.16, 2.37, 2.32], [10.06, 0.67, 11.51], [0.42, 9.63, 3.9], [5.58, 5.51, 2.34], [0.65, 11.15, 0.34], [3.96, 5.31, 4.06], [10.84, 8.49, 10.72], [8.7, 9.8, 11.18], [3.91, 8.87, 3.79], [1.79, 2.72, 8.97], [1.36, 2.03, 0.61], [6.57, 6.93, 6.64], [6.86, 9.16, 7.19], [5.41, 9.17, 10.44], [4.56, 6.59, 0.55], [6.62, 0.16, 9.09], [7.73, 5.97, 10.33], [6.7, 12.28, 3.9], [4.87, 9.29, 8.26], [6.69, 2.72, 11.72], [10.52, 9.48, 3.39], [6.61, 9.69, 1.64], [2.71, 9.08, 7.58], [8.21, 2.61, 2.19], [5.92, 2.33, 9.5], [6.18, 8.7, 3.69], [9.51, 4.51, 1.92], [8.02, 1.04, 0.37], [9.26, 9.51, 5.36], [1.43, 11.63, 4.17], [4.69, 2.32, 6.12], [12.14, 9.86, 9.36], [7.07, 10.25, 5.13], [3.14, 5.08, 11.79], [6.83, 3.29, 5.73], [3.43, 3.12, 4.39], [10.87, 4.56, 3.79], [7.97, 1.83, 4.36], [6.1, 3.39, 1.61], [7.28, 6.71, 3.34], [6.66, 11.15, 11.06], [9.92, 5.41, 5.7], [10.63, 10.87, 12.26], [4.76, 0.13, 2.46], [8.61, 9.78, 8.79], [3.99, 2.89, 8.31], [9.78, 6.78, 9.51], [10.01, 11.35, 2.17], [8.93, 6.73, 1.75], [8.58, 4.01, 11.18], [11.41, 7.06, 6.53], [4.36, 6.26, 6.15], [0.71, 7.66, 5.02], [1.72, 0.52, 6.11], [9.25, 3.2, 9.1], [4.04, 0.05, 6.12], [10.12, 1.07, 9.26], [1.32, 2.59, 5.16], [8.69, 11.98, 8.12], [10.62, 4.42, 12.23], [7.3, 3.42, 7.97], [0.94, 0.31, 2.11], [11.09, 1.14, 2.28], [3.2, 11.86, 9.92]]}}, "density": {"method": "It's an input.", "g_per_cm3": 2.3}, "pressure": {"method": "The static pressure at that density, in r²SCAN+rVV10 by our DFT code.", "known_error": "It was within 1.5 GPa of VASP's in 19 films. It depends on the quench, and isn't a prediction of a deposited film's stress.", "gpa": 5.7}, "thermal_conductivity": {"method": "Calculated by the harmonic theory of Allen and Feldman, in r²SCAN+rVV10 without spin, by our plane-wave PAW DFT code. That relaxed the cell's atoms again at its volume, to 0.003 eV/Å, and found its force constants by perturbation theory, at 500 eV and the k-point (¼, ¼, ¼). They were interpolated to 4×4×4 wavevectors. The long-ranged forces of the Born charges are left out in this cell, where the filled and empty levels at that k-point, which may be a defect's, lie within 0.5 eV, and the levels there are smeared by 0.05 eV. A mode's diffusivity sums its couplings to the others by the heat flux, and we gave that sum's delta function a Gaussian's standard deviation of 1.2 meV, which is four spacings of the lower half of the modes. The modes have Bose–Einstein statistics, and the structure is frozen at every temperature. Anharmonicity, the long free paths of sound waves, any electrons' heat and a film's interfaces are left out.", "known_error": "It failed its check, and can read far too low. For 17 films of silicon nitride, silicon and carbon at room temperature, it gave a median 0.7 of the measured value, and 0.4 to 1.0 for eight in ten. It told them apart no better than one constant does. Hydrogenated silicon came out at a third of the measured value, and a bulk diamond-like carbon at under a tenth. Three carbon films read 0.8 to 1.5 at room temperature, and 0.4 to 0.9 at 100 K.", "cautions": ["Some of these results are doubtful; see the notes after them."], "at_300_k_w_per_m_k": 0.659, "along_x_y_and_z_at_300_k_w_per_m_k": [0.637, 0.68, 0.66], "by_temperature_w_per_m_k": {"100 K": 0.401, "150 K": 0.518, "200 K": 0.588, "250 K": 0.631, "300 K": 0.659, "400 K": 0.691, "500 K": 0.707, "600 K": 0.717}, "notes_on_the_results": {"cautions": ["In this cell, halving or doubling the Gaussian changes the value at 100 K by 12%."]}}, "run_times": ["r²SCAN+rVV10 relaxation, perturbation theory and Allen–Feldman sums in our DFT code (115 atoms): 1,371 s on 16 vCPUs (AMD EPYC)."]}